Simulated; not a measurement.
{"formula": "MnVTe4", "space_group": "P2/m", "property": "orbital make-up of the electronic states", "method": {"name": "r²SCAN+rVV10, with Löwdin's projections of the states", "program": "our DFT code", "known_error": "In our tests on 61 crystals, our DFT code and VASP agreed within 0.05 eV on a centre and 1 point on a share nine times in ten, but another choice of orbitals often changes a share by 10 to 60% of itself, and typically moves a centre by 0.1 eV, or by 0.3 for an early metal's d and 0.7 for a metal's p."}, "notes": ["Our DFT code projects the states on free atoms' orbitals, made orthogonal by Löwdin's method, and our own script averages over energy, so counts and shares are approximate.", "A shell's centre is the mean energy of the middle 80% of its filled states, over all its element's atoms, and its marks are the means around their 10% and 90% points. Its count includes its share of the bonds, so a formally empty shell has one too.", "Energies are from the Fermi level, and states are counted down to −12 eV, or −17 for V 3d, Te 5s and Te 5p. A shell may have gaps between its marks, so its centre is a mean and needn't be a level. Weight in a distant band can pull a mark far out, and the centre too.", "Densities of states are of both spins, and are converged to about 5%, except beside narrow peaks and in dips. Those at the Fermi level are averaged over about 0.1 eV, so beside a steep edge they take in its tail.", "The rest of the states lies in shells that aren't named, such as most elements' outer s, or in no orbital, as between the atoms. Most metals' empty p shells aren't projected on, so their neighbours' counts and shares take in part of that weight.", "These states are calculated without spin–orbit coupling, which would split Te 5p.", "The remaining notes are on the crystal's structure and ground state.", "r²SCAN+rVV10 can give a metal moments that are too large, or that the real one lacks, and can choose the wrong order."], "values": {"filled_shells": {"Mn 3d": {"electrons_per_atom": 5.5, "centre_eV": -3.24, "lower_mark_eV": -4.5, "upper_mark_eV": -1.6}, "V 3d": {"electrons_per_atom": 3.8, "centre_eV": -1.59, "lower_mark_eV": -4.2, "upper_mark_eV": -0.3}, "Te 5s": {"electrons_per_atom": 1.9, "centre_eV": -11.08, "lower_mark_eV": -12.0, "upper_mark_eV": -8.1}, "Te 5p": {"electrons_per_atom": 4.4, "centre_eV": -2.68, "lower_mark_eV": -4.7, "upper_mark_eV": -0.9}}, "states_at_the_fermi_level_per_eV_per_atom": 0.34, "mean_states_per_eV_per_atom_in_ranges_from_the_fermi_level": {"−1.5 to 0 eV": 0.73, "−0.3 to 0 eV": 0.44, "0 to 0.3 eV": 0.31, "0 to 1.5 eV": 0.54}, "shares_at_the_fermi_level_percent": {"Te 5p": 58, "V 3d": 30, "Mn 3d": 8, "Te 5s": 1, "the rest": 3}, "states_at_the_fermi_level_per_eV_per_atom_of_its_element": {"Mn 3d": 0.16, "V 3d": 0.62, "Te 5s": 0.007, "Te 5p": 0.29}}, "structure": {"cell": {"a": 6.665, "b": 3.697, "c": 6.858, "beta": 108.27}, "sites": [["Mn", "1a", 0, 0, 0], ["V", "1e", 0.5, 0.5, 0], ["Te", "2m", 0.2489, 0, 0.7514], ["Te", "2n", 0.2466, 0.5, 0.2458]], "relaxed_in": "r²SCAN+rVV10", "starting_structure": "a calculated one from the Alexandria database"}, "ground_state": {"method": "r²SCAN+rVV10", "program": "our DFT code", "energy_above_hull_meV_per_atom": 49, "magnetic_order": "ferromagnetic"}, "notes_on_the_results": {"notes": ["Within 1.5 eV of the Fermi level the density of states, per eV and atom and averaged over about 0.1 eV, is highest (1.19) at the lower end of that range. Within 1.5 eV of the Fermi level it is lowest (0.31) at +0.15 eV."]}, "run_times": {"this_property": ["Our DFT code, r²SCAN+rVV10 single point with density of states (6 atoms, 360 k-points, 1,980-point k-mesh for the density of states, spin-polarised): 70 s on 16 vCPUs (AMD EPYC)."]}}